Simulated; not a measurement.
{"formula": "SrSi", "space_group": "Immm", "property": "magnetic moments under pressure", "method": {"name": "r²SCAN, from cells of slightly less and more volume with the shape and atoms relaxed, at 0 K", "program": "dft", "known_error": "In our tests of r²SCAN on three strongly magnetic metals, the net moment's fall with pressure was within 12% of the measured one in two of them, but three times too small in YFe₂, and in 29 crystals whose d ln m/d ln V was 1 or more, another meta-GGA found no magnetic order in half, and typically differed by a factor of two in the rest."}, "notes": ["The remaining notes are on the crystal's structure and ground state.", "A real form can lie above another if it is made at high pressure or temperature. DFT can also misrank two forms, as r²SCAN puts rutile above anatase, and hcp Co above bcc.", "r²SCAN can give a metal moments that are too large, or that the real one lacks, and can choose the wrong order."], "caution": "The crystal's structure or ground state is in some doubt; see the notes after the results.", "values": {"log_moment_slope_with_log_volume": null, "hydrostatic_bulk_modulus_GPa": 44.6}, "structure": {"cell": {"a": 4.82, "b": 12.894, "c": 18.033}, "sites": [["Sr", "2a", 0, 0, 0], ["Sr", "2c", 0.5, 0.5, 0], ["Sr", "4g", 0, 0.2916, 0], ["Sr", "4j", 0.5, 0, 0.3292], ["Sr", "8l", 0, 0.1661, 0.1877], ["Si", "4j", 0.5, 0, 0.1423], ["Si", "8l", 0, 0.1796, 0.3709], ["Si", "8l", 0, 0.3444, 0.4321]], "relaxed_in": "r²SCAN", "starting_structure": "a calculated one from the Materials Project"}, "ground_state": {"method": "r²SCAN", "program": "dft", "energy_above_hull_meV_per_atom": 48, "magnetic_order": "ferromagnetic", "kind_of_order_is_decided_in_this_method": false}, "notes_on_the_results": {"notes": ["With 2% less and more volume (steps of 0.02 in ln V), and the shape and atoms relaxed, in the same magnetic order, the pressure changes by +0.93 and −0.85 GPa, which is a bulk modulus of 44.6 GPa. Each 1% of volume changes a by 0.37%, b by 0.32% and c by 0.32%.", "The moments are too weak for a slope, at 0.048 μB per atom. From the squeezed cell to the stretched one, the integral of the spin density's size is 0.048, 0.048 and 0.048 μB per atom.", "The remaining notes are on the crystal's structure and ground state.", "The crystal lies 48 meV per atom above another structure of this formula, a measured one (COD 1538529) in space group Cmcm.", "The magnetic order is undecided, since no order with opposed spins was tried."]}, "run_times": {"this_property": ["r²SCAN relaxation in a fixed cell, 6 runs (20 atoms, 160 k-points, spin-polarised): from 44 s (1 step) to 1.7 min (4 steps) on 16 vCPUs (AMD EPYC), summing to 7.0 min."]}}